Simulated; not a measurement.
{"formula": "Na2AcPuO6", "space_group": "P2_1/c", "property": "relaxed structure and formation energy", "method": {"name": "r²SCAN", "program": "dft", "known_error": "On compounds of Pa to Cm in our tests, with or without rVV10, it missed over 50 measured formation enthalpies by 0.07 to 0.08 eV per atom and 147 volumes by 2.2% on average."}, "notes": ["A learned potential took the relaxation's first steps, and DFT finished it. No distortion of lower symmetry was looked for, except any that an order of spins or orbitals brings, so the crystal may be unstable against one.", "The values with spin–orbit coupling rest on a further run, with no atom moved and the spins started along c. All the others leave it out. With Pa to Cm we haven't tested the coupling's effect on the formation energy against measurement, and it can differ much between functionals and between programs.", "The hull is built from a list of measured and predicted phases of these elements, in the same method. Most of those were relaxed by a learned potential and then loosely by DFT, which in a few left the potential's cell as it was.", "In our tests the cohesive energies of Th to Cm missed by up to 1 eV per atom.", "The density takes Pu's mass number as 244.", "A label such as O1 counts that element's sites, in the structure's order.", "The formation energy is relative to bcc Na, fcc Ac, distorted δ-Pu (not its usual form, antiferromagnetic in r²SCAN, unlike the real metal) and O₂ molecules.", "Our list of phases has no other structure of this formula, so none was compared.", "A partly filled 5f shell has several states in r²SCAN, and a calculation can end in one that is up to 0.1 eV per atom above the lowest, with another gap and another ranking of the magnetic orders.", "The moments on plutonium are the spins alone, without the orbital moment, which opposes the spin and is usually as large or larger. The real moments on plutonium, and their order, may be quite different, or they may vanish.", "Actinium and plutonium have no stable isotopes, so this crystal is radioactive.", "Its gap is called direct or indirect in the zone of the magnetic cell, which is twice as large as the crystal's primitive cell and folds its bands. r²SCAN puts the filled 5f levels of plutonium too high and the empty ones too low, so the real gap may be much wider than r²SCAN's, as it was by 1.5 to 2 eV in our tests of three dioxides.", "With spin–orbit coupling a gap in r²SCAN is usually too narrow, so it needn't be nearer the real one than the gap without.", "r²SCAN can choose the wrong magnetic order, or give one to a crystal that really has none."], "caution": "Some of these results are doubtful; see the notes after them.", "structure": {"cell": {"a": 5.8, "b": 6.097, "c": 10.201, "beta": 124.34}, "sites": [["Na", "4e", 0.2315, 0.0389, 0.7329], ["Ac", "2a", 0, 0, 0], ["Pu", "2d", 0.5, 0, 0.5], ["O", "4e", 0.1658, 0.1578, 0.4583], ["O", "4e", 0.2672, 0.7253, 0.4177], ["O", "4e", 0.3944, 0.0793, 0.2805]], "relaxed_in": "r²SCAN", "before_relaxation": {"source": "a calculated one from the Alexandria database", "space_group": "P2_1/c", "cell": {"a": 5.89, "b": 6.132, "c": 10.361, "beta": 124.5}, "sites": [["Na", "4e", 0.2373, 0.0364, 0.7379], ["Ac", "2a", 0, 0, 0], ["Pu", "2d", 0.5, 0, 0.5], ["O", "4e", 0.1658, 0.161, 0.4558], ["O", "4e", 0.2742, 0.7219, 0.4272], ["O", "4e", 0.3867, 0.0667, 0.2784]]}}, "values": {"formation_energy_eV_per_atom": -2.624, "energy_above_hull_meV_per_atom": 28, "cohesive_energy_eV_per_atom": 5.22, "band_gap_eV": 2.13, "gap_is_direct": true, "least_direct_gap_eV": 2.13, "density_g_per_cm3": 6.83, "volume_Å3_per_atom": 14.89, "magnetic_order": "antiferromagnetic", "kind_of_order_is_decided_in_this_method": true, "net_moment_μB_per_formula_unit": 0.0, "formation_energy_with_spin_orbit_eV_per_atom": -2.688, "band_gap_with_spin_orbit_eV": 1.5, "dimensions_of_bonding": 3, "is_polar": false, "nearest_neighbours_Å": {"Pu–O": 1.98, "Na–O": 2.34, "Ac–O": 2.43}, "neighbours": {"Na": "7 O (6 at 2.34 to 2.79 and 1 at 3.14 Å) [1 more O at 3.28 Å]", "Ac": "6 O (2 at 2.43, 2 at 2.50 and 2 at 2.54 Å) [AcO₆ octahedron, angles 81 to 99°]", "Pu": "6 O (2 at 1.98, 2 at 2.01 and 2 at 2.02 Å) [PuO₆ octahedron]", "O1": "1 Pu at 1.98 Å, 3 Na (1 at 2.34, 1 at 2.70 and 1 at 3.14 Å) and 1 Ac at 2.43 Å", "O2": "1 Pu at 2.01 Å, 2 Na at 2.40 and 2.79 Å and 1 Ac at 2.54 Å", "O3": "1 Pu at 2.02 Å, 2 Na at 2.36 and 2.46 Å and 1 Ac at 2.50 Å"}, "shortest_distances_of_other_pairs_Å": {"Na–Ac": 3.43, "Na–Pu": 3.51, "Na–Na": 3.95}, "lowest_mixture_of_other_formulas": [{"formula": "Na2PuO4", "space_group": "Pbam", "share_of_atoms": 0.7, "formation_energy_eV_per_atom": -2.465, "structure_is_by_analogy": true}, {"formula": "Ac2O2(O2)", "space_group": "C2/m", "share_of_atoms": 0.3, "formation_energy_eV_per_atom": -3.087, "structure_is_by_analogy": true}], "energy_above_that_mixture_meV_per_atom": 28}, "notes_on_the_results": {"notes": ["The lowest orders that were compared lie within 1 meV per magnetic atom of each other, so in this method the crystal would order only below about 10 K, if at all, unless other pairs of spins couple more strongly.", "Through its 7 O, Na shares a face with 1 Ac, edges with 3 Na, 1 Ac and 3 Pu, and corners with 4 Na, 2 Ac and 1 Pu. Through its 6 O, Ac shares faces with 2 Na, edges with 2 Na, and corners with 4 Na and 6 Pu. Through its 6 O, Pu shares edges with 6 Na, and corners with 2 Na and 6 Ac.", "Its band edges weren't searched for again with spin–orbit coupling, so its gap with that may be too wide."]}, "run_times": {"relaxation_and_ground_state": ["The learned potential PET-OMat, first guess at the structure, which DFT may not use (20 atoms): 8 s on 4 vCPUs (AMD EPYC).", "r²SCAN single point, 7 runs (20 atoms): from 17 s (24 k-points, light settings) to 74 s (36 k-points, spin-polarised) on 4 vCPUs (Intel Xeon), summing to 4.9 min.", "r²SCAN single point, 17 runs (spin-polarised): from 20 s (40 atoms, 12 k-points, light settings) to 2.1 min (40 atoms, 72 k-points) on 16 vCPUs, summing to 16 min.", "r²SCAN relaxation (20 atoms, 36 k-points, spin-polarised, 9 steps): 1.9 min on 16 vCPUs (Intel Xeon).", "r²SCAN single point with band energies, 3 runs (40 atoms, spin-polarised): from 67 s (12 k-points, bands at 11 k-points) to 3.4 min (72 k-points, bands at 53 k-points) on 16 vCPUs (Intel Xeon), summing to 6.4 min.", "r²SCAN+SOC single point with band energies (40 atoms, 12 k-points, bands at 11 k-points): 8.1 min on 16 vCPUs (Intel Xeon).", "Together these used 9.1 vCPU-hours."]}}